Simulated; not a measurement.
{"formula": "Ca2CuZn2P3", "space_group": "P6_3/mmc", "property": "Raman spectrum", "method": {"name": "harmonic modes at Γ, from force constants, Born charges and Raman tensors by perturbation theory in r²SCAN, with Placzek's formula for a powder's areas at 532 nm and 300 K, off resonance", "program": "The DFT code, with our own scripts for the modes, their symmetries and their areas", "known_error": "In our tests on 40 insulators, half of 110 measured Raman lines were met within 1.4%, and nine in ten within 7%; the line of largest area was the one that is measured strongest in 8 of 10 crystals (whose spectra we took from memory), and no efficiency was set against a measured one."}, "notes": ["Strongest means of largest area. Widths aren't calculated, and a narrow line may stand taller.", "Only a few kinds of bond are examined in naming a mode's motion, so it may also stretch others."], "caution": "Some of these results are doubtful; see the notes after them.", "structure": {"cell": {"a": 4.015, "c": 21.465}, "sites": [["Ca", "4e", 0, 0, 0.1586], ["Cu", "2c", "1/3", "2/3", 0.25], ["Zn", "4f", "1/3", "2/3", 0.5424], ["P", "2d", "1/3", "2/3", 0.75], ["P", "4f", "1/3", "2/3", 0.0749]], "relaxed_in": "r²SCAN", "starting_structure": "a measured one from the Crystallography Open Database"}, "values": {"lines_allowed_by_symmetry": 11, "strongest_line_cm-1": 77, "strongest_line_percent_of_area": 34, "strongest_line_efficiency_1e-9_per_cm_per_sr": 1200, "total_efficiency_1e-9_per_cm_per_sr": 3500, "lines": [{"frequency_cm-1": 44, "symmetry": "E2g", "area_percent_of_strongest": null, "kinetic_energy_and_motion": "Cu 30%, Ca 26%, P 24%"}, {"frequency_cm-1": 77, "symmetry": "E1g", "area_percent_of_strongest": 100, "kinetic_energy_and_motion": "Zn 63%, P 25%"}, {"frequency_cm-1": 95, "symmetry": "E2g", "area_percent_of_strongest": 2, "kinetic_energy_and_motion": "Zn 50%, Cu 26%, P 23%"}, {"frequency_cm-1": 134, "symmetry": "A1g", "area_percent_of_strongest": 79, "kinetic_energy_and_motion": "Zn 99%"}, {"frequency_cm-1": 158, "symmetry": "E1g", "area_percent_of_strongest": "<1", "kinetic_energy_and_motion": "Ca 85%, Zn 15%"}, {"frequency_cm-1": 171, "symmetry": "E2g", "area_percent_of_strongest": "<1", "kinetic_energy_and_motion": "Ca 68%, Cu 20%"}, {"frequency_cm-1": 225, "symmetry": "A1g", "area_percent_of_strongest": 94, "kinetic_energy_and_motion": "Ca 72%, P 27%"}, {"frequency_cm-1": 283, "symmetry": "E1g", "area_percent_of_strongest": "<1", "kinetic_energy_and_motion": "P 75%, Zn 22%; stretches Zn–P"}, {"frequency_cm-1": 283, "symmetry": "E2g", "area_percent_of_strongest": 4, "kinetic_energy_and_motion": "P 75%, Zn 22%; stretches Zn–P"}, {"frequency_cm-1": 301, "symmetry": "E2g", "area_percent_of_strongest": "<1", "kinetic_energy_and_motion": "P 76%, Cu 23%; stretches Cu–P"}, {"frequency_cm-1": 322, "symmetry": "A1g", "area_percent_of_strongest": 17, "kinetic_energy_and_motion": "P 73%, Ca 26%; stretches Zn–P"}], "optical_modes_by_where_symmetry_allows_them": {"Raman": "3A1g + 3E1g + 5E2g", "infrared": "4A2u + 4E1u", "neither Raman nor infrared": "5B1g + 3B2u + 3E2u"}, "mean_electronic_permittivity": 10.3}, "ground_state": {"method": "r²SCAN", "program": "dft", "energy_above_hull_meV_per_atom": 0, "magnetic_order": "none"}, "notes_on_the_results": {"notes": ["Its lines under 50 cm⁻¹ aren't counted among the strongest, in the shares or in the efficiencies. They lie close to the laser's own line, and their areas go nearly as the inverse square of an unsure frequency. As calculated, and in percent of the strongest line above 50 cm⁻¹, the area is under 1 at 44 cm⁻¹.", "The line at 225 cm⁻¹ is 94% as strong as the strongest, so a small error could make them change places.", "For the three strongest lines above 50 cm⁻¹, the sites with at least 15% of the kinetic energy are: Zn (63%) and P2 (25%) in the E1g line at 77 cm⁻¹; Ca (72%) and P2 (27%) in the A1g line at 225 cm⁻¹; Zn (99%) in the A1g line at 134 cm⁻¹. An element's sites are numbered in the structure's order.", "With a least direct gap of only 0.74 eV in r²SCAN, the Raman strengths are rough, and in our test a gap of 1.2 eV gave ZnO the wrong strongest line. They grow fast as a gap narrows, so any error in the gap shows in them, and a laser of 2.33 eV that is near the real gap, or above it, gives other strengths, by resonance.", "A separate calculation of its harmonic spectrum, by frozen waves, found no imaginary mode at its own wavevectors.", "The remaining notes are on the crystal's structure and ground state.", "In r²SCAN, a gap as narrow as this crystal's is often half the real one, or less."]}, "run_times": {"this_property": ["r²SCAN DFPT Γ-point phonons, permittivity and Born charges with their ground state (16 atoms, 162 k-points, further k-points of its own for the field's response): 1.8 min on 16 vCPUs (AMD EPYC).", "r²SCAN DFPT Raman tensors and χ⁽²⁾ with their ground state (16 atoms, 72 k-points, 432-point k-mesh for the density and further k-points of its own for the field's response): 25 min on 16 vCPUs (AMD EPYC).", "Together these used 7.1 vCPU-hours."]}}